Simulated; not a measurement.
{"formula": "Cd2ZnTe3", "space_group": "Cc", "property": "Seebeck coefficient against doping and temperature", "of": {"carriers": "electrons"}, "method": {"name": "Boltzmann equation at a constant relaxation time, on r²SCAN's bands with spin–orbit coupling and without rVV10", "program": "The DFT code and BoltzTraP2 26.3.1", "known_error": "In our only tests with gaps over 1 eV in r²SCAN, on three oxides and TiCoSb, whose gaps reach 2.2 eV, it fell short of all 14 measured coefficients, typically by a third."}, "notes": ["BoltzTraP2 interpolated the bands from 245 k-points that symmetry leaves distinct, and misses further points near the edges by about 1 meV.", "Each mass is that of one parabolic band with as many electrons and the same conductivity or Seebeck coefficient.", "The values without an axis are for grains of all orientations side by side. In so low a symmetry the axes are the conductivity's principal ones, which are found anew at each doping and temperature.", "While one sign of carrier conducts, the coefficient depends on how the relaxation time changes with energy, and not on its length. The second set of values has scattering in proportion to the density of states, which in doped crystals missed measurements by more, nearly always falling short, and sometimes had the wrong sign.", "Doping only moves the Fermi level in the static crystal's bands, which is crude at 10²¹ per cm³. Phonon drag and polarons are left out, and whether the crystal can be so doped or so heated isn't calculated.", "The remaining notes are on the crystal's structure and ground state.", "The gap in r²SCAN+rVV10 is typically 20 to 30% too narrow, by our tests.", "With spin–orbit coupling a gap in r²SCAN+rVV10 is usually too narrow, so it needn't be nearer the real one than the gap without."], "caution": "Some of these results are doubtful; see the notes after them.", "structure": {"cell": {"a": 7.791, "b": 13.542, "c": 7.771, "beta": 109.16}, "sites": [["Cd", "4a", 0, 0.0845, 0], ["Cd", "4a", 0.0022, 0.2542, 0.4994], ["Zn", "4a", 0.0006, 0.4203, 0.9987], ["Te", "4a", 0.1166, 0.4253, 0.3602], ["Te", "4a", 0.1208, 0.2601, 0.8823], ["Te", "4a", 0.1423, 0.0843, 0.3832]], "relaxed_in": "r²SCAN+rVV10", "starting_structure": "a calculated one from the Alexandria database"}, "values": {"net_doping_per_cm3": [1e+18, 1e+19, 1e+20, 1e+21], "seebeck_coefficient_microvolt_per_K": {"300 K": [-201, -66, null, null], "600 K": [-291, -123, null, null], "900 K": [-349, -170, null, null]}, "seebeck_coefficient_with_scattering_by_density_of_states_microvolt_per_K": {"300 K": [-151, -32, null, null], "600 K": [-231, -70, null, null], "900 K": [-283, -106, null, null]}, "seebeck_coefficient_by_axis_microvolt_per_K": {"best conducting": {"300 K": [-201, -66, null, null], "600 K": [-291, -123, null, null], "900 K": [-349, -170, null, null]}, "second": {"300 K": [-201, -66, null, null], "600 K": [-291, -123, null, null], "900 K": [-349, -170, null, null]}, "third": {"300 K": [-201, -66, null, null], "600 K": [-291, -123, null, null], "900 K": [-349, -170, null, null]}}, "conductivity_over_relaxation_time_1e18_per_ohm_m_s": {"300 K": [0.27, 2.3, null, null], "600 K": [0.24, 2.1, null, null], "900 K": [0.22, 2.0, null, null]}, "conductivity_over_relaxation_time_by_axis_1e18_per_ohm_m_s": {"best conducting": {"300 K": [0.27, 2.3, null, null], "600 K": [0.24, 2.2, null, null], "900 K": [0.22, 2.0, null, null]}, "second": {"300 K": [0.27, 2.3, null, null], "600 K": [0.24, 2.1, null, null], "900 K": [0.22, 2.0, null, null]}, "third": {"300 K": [0.26, 2.3, null, null], "600 K": [0.24, 2.1, null, null], "900 K": [0.22, 2.0, null, null]}}, "undoped_seebeck_coefficient_microvolt_per_K": {"600 K": -636, "900 K": -412}, "undoped_seebeck_coefficient_with_scattering_by_density_of_states_microvolt_per_K": {"600 K": -934, "900 K": -621}, "undoped_seebeck_coefficient_by_axis_microvolt_per_K": {"best conducting": {"600 K": -638, "900 K": -413}, "second": {"600 K": -642, "900 K": -416}, "third": {"600 K": -630, "900 K": -408}}, "undoped_conductivity_over_relaxation_time_1e18_per_ohm_m_s": {"600 K": 6.3e-05, "900 K": 0.0043}, "undoped_conductivity_over_relaxation_time_by_axis_1e18_per_ohm_m_s": {"best conducting": {"600 K": 6.3e-05, "900 K": 0.0043}, "second": {"600 K": 6.3e-05, "900 K": 0.0043}, "third": {"600 K": 6.3e-05, "900 K": 0.0043}}, "undoped_carriers_of_each_sign_per_cm3": {"600 K": 220000000000000.0, "900 K": 1.6e+16}, "fermi_level_above_the_conduction_band_bottom_eV": {"300 K": [0.02, 0.15, null, null], "600 K": [-0.04, 0.13, null, null], "900 K": [-0.12, 0.1, null, null]}, "conductivity_mass_in_electron_masses": {"300 K": [0.11, 0.12, null, null], "600 K": [0.12, 0.13, null, null], "900 K": [0.13, 0.14, null, null]}, "seebeck_mass_in_electron_masses": {"300 K": [0.097, 0.1, null, null], "600 K": [0.1, 0.11, null, null], "900 K": [0.11, 0.11, null, null]}, "highest_power_factor_over_relaxation_time_1e10_W_per_m_K2_s": {"300 K": 1.2, "600 K": 3.3, "900 K": 6.0}, "doping_at_that_power_factor_per_cm3": {"300 K": 3e+18, "600 K": 8e+18, "900 K": 1e+20}, "seebeck_coefficient_at_that_power_factor_microvolt_per_K": {"300 K": -136, "600 K": -134, "900 K": -69}, "with_a_coefficient_of_at_least_100_microvolt_per_K": {"highest_power_factor_over_relaxation_time_1e10_W_per_m_K2_s": {"900 K": 5.9}, "doping_at_that_power_factor_per_cm3": {"900 K": 2e+19}, "seebeck_coefficient_at_that_power_factor_microvolt_per_K": {"900 K": -132}}, "gap_of_these_bands_eV": 1.12}, "ground_state": {"method": "r²SCAN+rVV10", "program": "dft", "energy_above_hull_meV_per_atom": 4, "magnetic_order": "none"}, "notes_on_the_results": {"notes": ["The bands have a gap of 1.12 eV, against a gap of 1.38 eV without spin–orbit coupling.", "Within 0.3 eV of their bottom, the conduction bands have minima at Γ (one valley).", "The undoped values hang on the gap, and the coefficient above all on the assumption that electrons and holes have the same relaxation time. At 600 and 900 K they hold only for a perfect crystal, since a real one's defects can outnumber so few carriers. At 600 K the coefficient can be tens of μV/K off, since the sums count no state over 18 kT from the Fermi level. At 300 K the gap is too wide for the sums to give them.", "A null Seebeck coefficient at one doping is where the Fermi level would lie over 0.5 eV beyond the gap, which wasn't calculated.", "The highest power factor is sought among the dopings of 10¹⁷ to 10²¹ per cm³ that give the coefficient the carriers' own sign, and leave the Fermi level within 0.5 eV of the gap. At 900 K it is still rising at one of those limits. At 900 K its coefficient is under 100 μV/K in size, so the carriers' own conduction of heat would leave a poor thermoelectric."]}, "run_times": {"this_property": ["r²SCAN single point, 2 runs (12 atoms): 16 s (3×3×3 k-mesh) and 49 s (108 k-points) on 4 vCPUs (AMD EPYC).", "r²SCAN single point with band energies (12 atoms, 3×3×3 k-mesh, bands at 80 k-points): 20 s on 16 vCPUs (AMD EPYC).", "r²SCAN single point with band energies (12 atoms, 3×3×3 k-mesh, bands at 5 k-points): 19 s on 4 vCPUs (AMD EPYC).", "r²SCAN+SOC single point with band energies, 4 runs (12 atoms, 3×3×3 k-mesh): from 39 s (bands at 38 k-points) to 1.8 min (bands at 107 k-points) on 16 vCPUs (AMD EPYC), summing to 4.8 min.", "BoltzTraP2, band interpolation and Boltzmann transport (12 atoms, 12 bands, 245 irreducible k-points): 11 s on 4 vCPUs (Intel Xeon).", "BoltzTraP2, band interpolation and search for valleys (12 atoms, 12 bands, 245 irreducible k-points): 8 s on 4 vCPUs (Intel Xeon).", "Together these used 88 vCPU-minutes."]}}